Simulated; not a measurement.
{"formula": "Ca5In4Al", "space_group": "P4/mmm", "property": "electric field gradients and quadrupole couplings", "method": {"name": "r²SCAN", "program": "dft", "known_error": "In our tests on 74 crystals, 83 quadrupole couplings of various elements lay typically 10% from the measured ones, and within 25% four times in five, though small ones can be far off."}, "notes": ["The gradients are for atoms at rest. Vzz is the tensor's principal value of largest size. A coupling is the size of eQVzz/h, for the isotope's tabulated quadrupole moment Q (Stone, IAEA, INDC(NDS)-0833, 2021). A site's number counts its element's sites in the structure's order.", "Spin–orbit coupling is left out, which can move the gradients at and beside In. In our tests it moved some heavy elements' by next to nothing, and Bi's in Bi₂Se₃ by over half."], "caution": "Some of these results are doubtful; see the notes after them.", "values": {"sites": {"Ca1": {"Vzz_1e21_V_per_m2": null}, "Ca2": {"Vzz_1e21_V_per_m2": -0.11, "asymmetry": 0.0, "isotope": "43Ca", "quadrupole_coupling_size_MHz": 0.109, "highest_NQR_line_MHz": 0.023}, "Ca3": {"Vzz_1e21_V_per_m2": 0.13, "asymmetry": 0.0, "isotope": "43Ca", "quadrupole_coupling_size_MHz": 0.128, "highest_NQR_line_MHz": 0.027}, "In1": {"Vzz_1e21_V_per_m2": null}, "In2": {"Vzz_1e21_V_per_m2": -0.99, "asymmetry": 0.0, "isotope": "115In", "quadrupole_coupling_size_MHz": 18.4, "highest_NQR_line_MHz": 3.07}, "Al": {"Vzz_1e21_V_per_m2": 0.31, "asymmetry": 0.0, "Vzz_axis": "along c", "isotope": "27Al", "quadrupole_coupling_size_MHz": 1.09, "highest_NQR_line_MHz": 0.327}}}, "structure": {"cell": {"a": 3.807, "c": 19.157}, "sites": [["Ca", "1a", 0, 0, 0], ["Ca", "2g", 0, 0, 0.2032], ["Ca", "2g", 0, 0, 0.4051], ["In", "2h", 0.5, 0.5, 0.101], ["In", "2h", 0.5, 0.5, 0.3055], ["Al", "1d", 0.5, 0.5, 0.5]], "relaxed_in": "r²SCAN", "starting_structure": "a calculated one from the Alexandria database"}, "ground_state": {"method": "r²SCAN", "program": "dft", "energy_above_hull_meV_per_atom": 32, "magnetic_order": "none"}, "notes_on_the_results": {"notes": ["In 10²¹ V/m², Vzz comes out as +0.05 (asymmetry 0.00) at Ca1 and −0.35 (asymmetry 0.00) at In1. That isn't given as a value, since it changes much with the k-points.", "At Al, a coarser mesh of k-points changes the gradient by 21%.", "By Löwdin's projections, Al's p orbital along the axis of Vzz holds 0.75 electrons, and the two across it 0.79 each on average. These counts move charge from anions to cations, so they compare only between sites with like neighbours, and to about 0.03 electron. In our tests an imbalance of under 0.2 electron followed the gradient poorly.", "At Ca2, Ca3 and In2, a coarser mesh of k-points may change the gradient by up to a quarter, or by 0.04 × 10²¹ V/m² where it is small."]}, "run_times": {"this_property": ["r²SCAN single point with electric field gradients, 2 runs (10 atoms): 10 s (676 k-points) and 15 s (1,350 k-points) on 16 vCPUs (AMD EPYC).", "r²SCAN single point (10 atoms, 324 k-points): 20 s on 4 vCPUs (AMD EPYC).", "Together these used 8.0 vCPU-minutes."]}}